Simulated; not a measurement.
{"formula": "MgP2", "space_group": "P2_1/c", "property": "electric field gradients and quadrupole couplings", "method": {"name": "r²SCAN", "program": "dft", "known_error": "In our tests on 74 crystals, 83 quadrupole couplings of various elements lay typically 10% from the measured ones, and within 25% four times in five, though small ones can be far off."}, "notes": ["The gradients are for atoms at rest. Vzz is the tensor's principal value of largest size. A coupling is the size of eQVzz/h, for the isotope's tabulated quadrupole moment Q (Stone, IAEA, INDC(NDS)-0833, 2021). A site's number counts its element's sites in the structure's order."], "caution": "Some of these results are doubtful; see the notes after them.", "values": {"sites": {"Mg1": {"Vzz_1e21_V_per_m2": -0.47, "asymmetry": 0.95, "Vzz_axis": "at 48° to its shortest bond (to P)", "isotope": "25Mg", "quadrupole_coupling_size_MHz": 2.25, "highest_NQR_line_MHz": 0.6}, "Mg2": {"Vzz_1e21_V_per_m2": 0.83, "asymmetry": 0.92, "Vzz_axis": "at 68° to its shortest bond (to P)", "isotope": "25Mg", "quadrupole_coupling_size_MHz": 4.01, "highest_NQR_line_MHz": 1.07}, "P1": {"Vzz_1e21_V_per_m2": -12.2, "asymmetry": 0.69}, "P2": {"Vzz_1e21_V_per_m2": -10.7, "asymmetry": 0.71}, "P3": {"Vzz_1e21_V_per_m2": -10.7, "asymmetry": 0.72}, "P4": {"Vzz_1e21_V_per_m2": -10.9, "asymmetry": 0.74}}}, "structure": {"cell": {"a": 9.38, "b": 7.635, "c": 7.937, "beta": 102.34}, "sites": [["Mg", "4e", 0.0742, 0.2468, 0.3912], ["Mg", "4e", 0.3897, 0.6004, 0.2243], ["P", "4e", 0.0945, 0.7368, 0.901], ["P", "4e", 0.2321, 0.5267, 0.4498], ["P", "4e", 0.2464, 0.5164, 0.9161], ["P", "4e", 0.3679, 0.5625, 0.7109]], "relaxed_in": "r²SCAN", "starting_structure": "a guess, made by putting other elements into another crystal's structure, and relaxing or resizing it with learned potentials"}, "ground_state": {"method": "r²SCAN", "program": "dft", "energy_above_hull_meV_per_atom": 64, "magnetic_order": "none"}, "notes_on_the_results": {"notes": ["Where the asymmetry is near 1, Vzz's sign and axis say little.", "The remaining notes are on the crystal's structure and ground state.", "At its size, the gap in r²SCAN is typically 20 to 40% too narrow, by our tests, and can be under half the real one."]}, "run_times": {"this_property": ["r²SCAN single point with electric field gradients (24 atoms, 72 k-points): 8 s on 16 vCPUs (AMD EPYC)."]}}